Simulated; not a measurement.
{"property": "core-level binding energies and their shifts (XPS)", "surface": "β-Si₃N₄(0001) with 6.0 NH₂ and 6.0 NH per nm²", "species": "What this step leaves on the surface.", "step": "Co-reactant's ligand exchange, on β-Si₃N₄(0001) with 6.0 NH₂ and 6.0 NH per nm²: first HfCl₄ binds at N–H and loses Cl as HCl; then NH₃ replaces the grafted group's Cl with NH₂, releasing HCl (twice); and in this step NH₃ replaces the grafted group's Cl with NH₂, releasing HCl", "equation": "N–HfCl(NH₂)₂* + NH₃ → N–Hf(NH₂)₃* + HCl", "notation": "A star marks what is bound to the surface. The atoms before a grafted atom count the surface's hydrogens that its ligands have taken, and it may be bonded to more.", "molecules": ["HfCl₄, hafnium tetrachloride", "NH₃, ammonia", "HCl, hydrogen chloride"], "structure_from": "r²SCAN+rVV10 in our DFT code relaxed it, after a search with a learned potential. In that functional the step's energy is +1.60 eV, where a negative one is downhill. That doesn't show that the step occurs, and the product may have lower forms.", "series": ["Core levels after a step on β-Si₃N₄(0001) with 6.0 NH₂ and 6.0 NH per nm²: first MCl₄ binds at N–H and loses Cl as HCl; then NH₃ replaces the grafted group's Cl with NH₂, releasing HCl (twice); and in this step NH₃ replaces the grafted group's Cl with NH₂, releasing HCl, changing the central atom M", "Core levels after a step on β-Si₃N₄(0001) with 6.0 NH₂ and 6.0 NH per nm²: first HfL₄ binds at N–H and loses L as HL; then NH₃ replaces the grafted group's L with NH₂, releasing HL (twice); and in this step NH₃ replaces the grafted group's L with NH₂, releasing HL, changing the ligand L", "Core levels after a step on β-Si₃N₄(0001) with 6.0 NH₂ and 6.0 NH per nm²: NH₃ replaces one Cl of grafted HfCl₄ after another, changing the number of ligands already replaced"], "slab": "The slab was cut from the bulk crystal, with five atomic planes. Its lowest layers are held at the bulk's places, and their cut bonds are capped with H. Its top was annealed with the learned potential PET-MAD-S 1.6, and r²SCAN+rVV10 then chose among several forms. Here its cell has 45 Si, 72 N, 50 H and Hf in all, on 1.50 nm², which makes 0.67 of the added species per nm². The crystal's own narrow channels run straight through the slab, to its held back.", "definition": "A binding energy is the energy that takes one electron out of that atom's core shell, with the other electrons relaxed and the nuclei held, as in the main line of an X-ray photoelectron spectrum (XPS). It counts from the clean face's vacuum level, with the substrate's own lines held where they are on the clean face, as spectra are aligned in practice. A measured spectrum counts from the sample's Fermi level, and so lies several eV lower, so it's the distances between the lines here, the substrate's included, that compare with one. A shift is this line less the other, so that a positive one is a higher binding energy. Its initial-state part is the change in the depth of the shell's Kohn–Sham level without a hole, and its final-state part is the rest, which is negative where the hole is better screened. Satellites, multiplets and vibrations are left out.", "method": "Plane-wave PAW DFT in VASP 6.6.1, in r²SCAN, HSE06 and PBEsol, all on that one structure, with a cutoff of 450 eV, real-space projectors, Gaussian smearing of 0.05 eV, the Γ point, and the Coulomb kernel cut off across the vacuum. The PAW files are Si_GW, N_GW, H and Hf_sv_GW. Each energy is the difference of two self-consistent total energies, with and without the hole (ΔSCF). The hole is spherical and has no spin, and the rest of the core is frozen. The runs have no spin. The electron leaves the slab. Our own classical correction turns the thin slab, with a hole in every cell, into a thick solid with one hole. It treats the hole as a charge in a layered dielectric (after Komsa and Pasquarello, Phys. Rev. Lett. 110, 095505, 2013), whose permittivity is the slab's own answer to a field in r²SCAN. With a hole the bands' fillings are held, with few or no empty bands, so VASP's warnings of too few bands and of their order are expected. The energy is minimised until a step gains under 3 meV, or for at most 16 steps (twice, if those still gain over 30), in PBEsol from the ground state's orbitals, and then in each other functional from the last one's. That aims at the state which grows out of the ground state, though where the hole pulls an empty level down, electrons can drift into it. Charges are Bader's, from critic2, and count the hole's own. They're only a rough guide to a shift, since a hole makes its atom's basin swell, and the border between two atoms of one element moves easily. So a species' gain of Bader electrons overstates what the hole draws from the slab, most of all where its atom is bonded to the surface. A bond here is a distance within about 0.4 Å of the sum of two covalent radii.", "scale": "The calculation gives only differences, so each functional is made to match one measured line of each element, which no shift depends on: Hf 4f7/2 at 14.2 eV from the Fermi level in hafnium (as given by the X-Ray Data Booklet), with HSE06 made to match r²SCAN on HfCl4 gas instead; N 1s at 405.52 eV in NH3 gas (as given by Jana and Herbert, 2023); Si 2p3/2 at 107.1 eV in SiH4 gas (our estimate from the 107.3 eV that Ozaki et al., 2016 give for Si 2p, which we take for the doublet's centre). ", "known_errors": "Our lab check was on OH, water and small molecules on oxides, half of them on TiO₂. r²SCAN missed 14 measured shifts between two lines of one element in one sample by 0.30 eV on average, or 11% of their mean size (HSE06 by 0.31 eV and PBEsol by 0.29 eV), and by 1.1 at most, and had the right sign in 14 of the 14 of 0.2 eV or more. It missed 4 distances between lines of unlike elements by 0.34 eV on average, or 0.16% (HSE06 by 0.26 eV and PBEsol by 0.53 eV), and by 0.5 at most. That met our own marks. It had no case like this one, with such a species on this sort of substrate, so these values' errors may be larger. A transition metal's own line in a compound is less sure: r²SCAN missed 6 measured shifts of Ti, Cr, Fe and Co between gases by 0.45 eV on average, or 18% (HSE06 by 0.30 eV). The scale of Hf is set in a metallic crystal, and carries over to other materials less well. On such scales r²SCAN's binding energies of gases were off from measurements by -0.1 to +0.1 eV for Sn, -1.2 to -0.3 eV for Ti, -1.1 to -0.3 eV for Cr, +0.3 to +0.4 eV for Fe and +0.2 to +0.9 eV for Co (at most 0.3%), and no other element was tested. A distance between such a line and another element's has that error too, and shifts between like compounds should be surer. On the molecules by which we chose the PAW files, r²SCAN's shifts differed on average from those of all-electron PySCF, whose whole core relaxes, by 0.04 eV for Hf (2%; 3 molecules; 0.25 eV in the final-state part alone), 0.04 eV for N (1%; 8 molecules; 0.02 eV in the final-state part alone) and 0.18 eV for Si (7%; 6 molecules; 0.11 eV in the final-state part alone). In tests on a few insulators and semiconductors, a line moved by 0.03 eV on average and 0.16 at most with the holes twice as far apart, at the same coverage (21 holes, in PBEsol); by 0.03 eV on average and 0.10 at most with a thicker slab (9 holes, in PBEsol); by 0.01 eV on average and 0.08 at most with a finer k-mesh (15 holes, in PBEsol); by 0.03 eV on average and 0.13 at most with a cutoff of 600 eV and exact projectors (9 holes, in r²SCAN). Between our thin slabs of one compound, the distance of the substrate's own lines from each other varies by up to about 0.4 eV (0.7 in SrTiO₃). No shift of a surface species from a free molecule was checked against measurements, and such a one also has the error of the face's vacuum level. The lines are for this coverage, and include the field of the species in the other cells. In three PBEsol tests outside metals, a quarter of the coverage moved a line by 0.14 to 0.37 eV, or 14 to 27% of the species' change to the vacuum level. A line also depends on its structure: bonds 0.02 Å shorter moved one molecule's Hf 4f by 0.22 eV.", "substrate": {"about": "Its own lines are of a hole on one atom near the clean slab's middle, which is only 4 Å under its outermost atoms, moved by their initial-state shifts to the mean of that element's atoms there.", "binding_energy_eV": {"Si 2p3/2": {"r²SCAN": 104.67, "HSE06": 104.68, "PBEsol": 104.55}, "N 1s": {"r²SCAN": 400.42, "HSE06": 400.44, "PBEsol": 400.55}}, "standard_deviation_of_those_atoms'_levels_in_r²SCAN_eV": {"Si": 0.05, "N": 0.1}, "electronic_permittivity_in_the_slab's_middle_in_r²SCAN": 4.1, "change_of_the_vacuum_level_from_the_clean_face's_in_r²SCAN_eV": 0.3}, "lines": [{"line": "Hf 4f7/2", "atom": "Hf1", "which_is": "Hf in H6HfN3, bonded to 3 N, and to 3 N of the surface", "atoms_like_it_with_itself": 1, "bond_lengths_ang": {"N": [2.09, 2.1, 2.11], "surface N": [2.19, 2.28, 2.41]}, "height_over_the_clean_face's_outermost_heavy_atom_ang": 0.8, "binding_energy_eV": {"r²SCAN": 19.2, "HSE06": 19.13, "PBEsol": 18.86}, "shifts": [{"from": "free HfCl4's Hf bonded to 4 Cl", "eV": {"r²SCAN": -5.06, "HSE06": -5.14, "PBEsol": -5.03}, "initial-state_part_in_r²SCAN_eV": -3.99, "final-state_part_in_r²SCAN_eV": -1.07}], "in_r²SCAN": {"bader_charge_without_and_with_the_hole_e": [2.49, 2.54], "species'_gain_of_bader_electrons_with_the_hole": 0.43, "correction_for_the_hole's_images_already_included_eV": 2.21}}, {"line": "N 1s", "atom": "N2", "which_is": "N in H6HfN3, bonded to 2 H and Hf", "atoms_like_it_with_itself": 3, "bond_lengths_ang": {"H": [1.01, 1.01], "Hf": [2.11]}, "hydrogen_bonds": ["accepted from N, 2.03 Å from the H"], "height_over_the_clean_face's_outermost_heavy_atom_ang": 2.1, "binding_energy_eV": {"r²SCAN": 401.16, "HSE06": 401.16, "PBEsol": 401.26}, "shifts": [{"from": "the substrate's own line", "eV": {"r²SCAN": 0.74, "HSE06": 0.72, "PBEsol": 0.7}, "initial-state_part_in_r²SCAN_eV": -0.04, "final-state_part_in_r²SCAN_eV": 0.78}, {"from": "free NH3's N bonded to 3 H", "eV": {"r²SCAN": -4.36, "HSE06": -4.36, "PBEsol": -4.26}, "initial-state_part_in_r²SCAN_eV": -1.76, "final-state_part_in_r²SCAN_eV": -2.6}], "in_r²SCAN": {"bader_charge_without_and_with_the_hole_e": [-1.38, -1.26], "species'_gain_of_bader_electrons_with_the_hole": 0.21, "range_of_the_like_atoms'_initial-state_shifts_from_this_one_eV": [-0.06, 0.07], "correction_for_the_hole's_images_already_included_eV": 2.35}}, {"line": "N 1s", "atom": "N3", "which_is": "surface N bonded to 2 H and Si, and to Hf of the species", "atoms_like_it_with_itself": 2, "bond_lengths_ang": {"H": [1.01, 1.02], "Si": [1.76], "species Hf": [2.41]}, "hydrogen_bonds": ["donated to N, 2.07 Å from the H"], "height_over_the_clean_face's_outermost_heavy_atom_ang": 0.1, "binding_energy_eV": {"r²SCAN": 402.44, "HSE06": 402.47, "PBEsol": 402.44}, "shifts": [{"from": "the substrate's own line", "eV": {"r²SCAN": 2.02, "HSE06": 2.03, "PBEsol": 1.88}, "initial-state_part_in_r²SCAN_eV": 1.26, "final-state_part_in_r²SCAN_eV": 0.76}], "in_r²SCAN": {"bader_charge_without_and_with_the_hole_e": [-1.64, -1.42], "range_of_the_like_atoms'_initial-state_shifts_from_this_one_eV": [0.0, 0.06], "correction_for_the_hole's_images_already_included_eV": 2.09}}, {"line": "N 1s", "atom": "N4", "which_is": "surface N bonded to 2 Si, and to Hf of the species", "atoms_like_it_with_itself": 1, "bond_lengths_ang": {"Si": [1.69, 1.7], "species Hf": [2.19]}, "height_over_the_clean_face's_outermost_heavy_atom_ang": -1.4, "binding_energy_eV": {"r²SCAN": 399.74, "HSE06": 399.77, "PBEsol": 399.92}, "shifts": [{"from": "the substrate's own line", "eV": {"r²SCAN": -0.68, "HSE06": -0.67, "PBEsol": -0.63}, "initial-state_part_in_r²SCAN_eV": -0.55, "final-state_part_in_r²SCAN_eV": -0.13}], "in_r²SCAN": {"bader_charge_without_and_with_the_hole_e": [-2.17, -1.64], "correction_for_the_hole's_images_already_included_eV": 2.0}}], "agreement_of_the_functionals": {"shifts_whose_sign_they_agree_on": 5, "shifts_whose_sign_they_disagree_on": 0, "their_mean_span": "0.09 eV, or 3% of the shifts' mean size"}, "clean_face's_top_atoms'_binding_energies_in_r²SCAN_eV": ["N bonded to 2 H and Si, 0.0 Å deep: 402.16", "N bonded to H and 2 Si, 1.5 Å deep: 400.95", "N bonded to 3 Si, 1.2 Å deep: 400.59", "N bonded to 3 Si, 2.9 Å deep: 400.64"], "structure": {"about": "In Å, with z along the outward normal. The atoms with lines are numbered, and the rest of the species and the slab's nearest atoms follow.", "cell_ang": [[13.158, 0.0, 0.0], [-6.579, 11.395, 0.0], [0.0, 0.0, 22.0]], "atoms": ["Hf1 0.00 0.00 0.00", "N2 1.22 1.10 1.33", "N3 2.23 -0.61 -0.70", "N4 0.25 0.30 -2.15", "N -1.46 1.25 0.84", "H -2.46 1.12 0.85", "H -1.24 2.03 1.44", "N 0.01 -1.92 0.84", "H -0.81 -2.41 1.16", "H 0.76 -2.15 1.48", "H 2.22 1.01 1.45", "H 0.86 1.54 2.16", "H 3.00 -0.31 -0.13", "H 2.23 -1.63 -0.80", "Si 1.93 0.21 -2.23", "Si -0.70 0.37 -3.57", "H 0.94 2.67 0.07", "H -2.53 -0.01 -0.98", "H 0.23 -3.67 -0.41", "N -1.97 -0.84 -0.78", "H -2.44 -1.29 0.00", "H -3.23 3.08 -0.42", "H 4.83 -0.20 -1.50", "N 2.62 1.77 -2.05", "N 2.43 -0.64 -3.65", "N -1.77 -1.00 -3.64", "N -1.74 1.76 -3.56", "N 0.22 0.35 -5.07", "H -4.17 1.38 -1.50", "N 2.62 -3.08 -2.23", "H 4.17 2.73 0.08", "H 3.41 -3.19 -1.59", "N 0.69 3.29 -0.70", "N -4.19 3.07 -0.75", "N 0.62 -4.55 -0.74", "Si 1.59 3.16 -2.15"]}, "run_times": ["the ground state of a slab in VASP, in PBEsol and then r²SCAN and then HSE06, with its answer to a field (168 atoms): 1,374 s on 16 vCPUs (AMD EPYC).", "a core hole of a slab in VASP, in PBEsol and then r²SCAN and then HSE06, 4 runs (168 atoms): 804 to 1,976 s each on 16 vCPUs (AMD EPYC)."]}